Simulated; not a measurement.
{"formula": "Ag7PdF12", "space_group": "R-3", "property": "plasma frequency and Fermi velocity", "method": {"name": "r²SCAN", "program": "The DFT code and BoltzTraP2 26.3.1", "known_error": "In our tests on 28 metals, its plasma frequencies missed the measured ones by 13% in the median and were mostly too high, most of all in the magnets Fe and FeSn, at 1.7 and 2.6 times the measured."}, "notes": ["BoltzTraP2 interpolated the bands from 354 irreducible k-points. The sums over the Fermi surface are at 300 K, without spin–orbit coupling. The plasma frequency is Drude's, unscreened. All electrons are taken to have one mean free path λ, which isn't calculated. Correlations that make electrons heavier are left out.", "These are the figures of the magnetic order that is given, and can change much with that order.", "The remaining notes are on the crystal's structure and ground state.", "Without a U, r²SCAN can turn an insulating oxide or halide with moments into a metal.", "r²SCAN can give a metal moments that are too large, or that the real one lacks, and can choose the wrong order."], "caution": "The crystal's structure or ground state is in some doubt; see the notes after the results.", "values": {"plasma_frequency_eV": 0.92, "rms_fermi_velocity_1e5_m_per_s": 1.48, "resistivity_times_mean_free_path_1e-16_ohm_m2": 91.7, "lowest_plasma_frequency_eV": 0.84, "highest_plasma_frequency_eV": 1.06, "resistivity_times_mean_free_path_along_best_axis_1e-16_ohm_m2": 69.5, "resistivity_times_mean_free_path_along_worst_axis_1e-16_ohm_m2": 109, "spin_polarisation_of_current_percent": -93}, "structure": {"cell": {"a": 12.529, "c": 6.579}, "sites": [["Ag", "3a", 0, 0, 0], ["Ag", "18f", 0.0092, 0.4338, 0.8221], ["Pd", "3b", 0, 0, 0.5], ["F", "18f", -0.0072, 0.1204, 0.3202], ["F", "18f", 0.0545, 0.6241, 0.7901]], "relaxed_in": "r²SCAN", "starting_structure": "a calculated one from the Alexandria database"}, "ground_state": {"method": "r²SCAN", "program": "dft", "energy_above_hull_meV_per_atom": 67, "magnetic_order": "ferromagnetic", "kind_of_order_is_decided_in_this_method": false}, "notes_on_the_results": {"notes": ["The plasma frequency is 0.84 eV in the ab plane and 1.06 along c, with a root mean square of 0.92.", "The resistivity times λ is 109 × 10⁻¹⁶ Ω m² in the ab plane and 69.5 along c, with a harmonic mean of 91.7.", "The mean plasma frequency is 0.18 eV for the majority spin and 0.90 eV for the minority spin, which add in squares. In these sums the two spins have 0.03 and 0.19 states per eV and atom, with root-mean-square velocities of 0.77 and 1.57 × 10⁵ m/s. With one relaxation time, the current's spin polarisation is 93%, in favour of the minority spin.", "The remaining notes are on the crystal's structure and ground state.", "The magnetic order is undecided, since the lowest states are too close to rank with confidence.", "The ground state's Fermi level lies about 0.3 eV below a gap of about 0.4 eV, with 1 hole between them for every 20 atoms."]}, "run_times": {"this_property": ["r²SCAN single point with band energies, 6 runs (20 atoms, 320 k-points, spin-polarised): from 41 s (bands at 50 k-points) to 1.8 min (bands at 320 k-points) on 16 vCPUs (AMD EPYC), summing to 6.3 min.", "BoltzTraP2, band interpolation and Boltzmann transport, 3 runs (20 atoms, 8 bands): from 3 s (146 irreducible k-points) to 5 s (354 irreducible k-points) on 4 vCPUs (AMD EPYC), summing to 12 s.", "Together these used 1.7 vCPU-hours."]}}